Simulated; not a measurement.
{"formula": "Na16Ba6N", "space_group": "Im-3m", "property": "electric field gradients and quadrupole couplings", "method": {"name": "r²SCAN", "program": "dft", "known_error": "These runs use the DFT code's usual PAW data, as the ground state did."}, "notes": ["The gradients are for atoms at rest. Vzz is the tensor's principal value of largest size. A coupling is the size of eQVzz/h, for the isotope's tabulated quadrupole moment Q (Stone, IAEA, INDC(NDS)-0833, 2021). A site's number counts its element's sites in the structure's order.", "The gradients are those of the magnetic state, whose order, uneven filling of the orbitals or slight distortion can give a site a gradient or an asymmetry that the structure's symmetry forbids. Where it makes a site's atoms differ, the largest is given. An NQR line leaves out the hyperfine field of that order, which would split it."], "caution": "Some of these results are doubtful; see the notes after them.", "structure": {"cell": {"a": 12.445}, "sites": [["Na", "8c", 0.25, 0.25, 0.25], ["Na", "24h", 0, 0.3472, 0.3472], ["Ba", "12e", 0.2262, 0, 0], ["N", "2a", 0, 0, 0]], "relaxed_in": "r²SCAN", "starting_structure": "a calculated one from the Materials Project"}, "values": {"sites": {"Na1": {"Vzz_1e21_V_per_m2": -0.35, "asymmetry": 0.0, "Vzz_axis": "along ⟨111⟩", "isotope": "23Na", "quadrupole_coupling_size_MHz": 0.89, "highest_NQR_line_MHz": 0.445}, "Na2": {"Vzz_1e21_V_per_m2": 0.13, "asymmetry": 0.58, "Vzz_axis": "along ⟨100⟩", "isotope": "23Na", "quadrupole_coupling_size_MHz": 0.334, "highest_NQR_line_MHz": 0.176}, "Ba": {"Vzz_1e21_V_per_m2": -11.1, "asymmetry": 0.0, "isotope": "137Ba", "quadrupole_coupling_size_MHz": 63.4, "highest_NQR_line_MHz": 31.7}, "N": {"Vzz_1e21_V_per_m2": 0.0}}}, "ground_state": {"method": "r²SCAN", "program": "dft", "energy_above_hull_meV_per_atom": 12, "magnetic_order": "ferromagnetic"}, "notes_on_the_results": {"notes": ["At Na2, a coarser mesh of k-points changes the gradient by 11%.", "At Ba, a coarser mesh of k-points may change the gradient by up to a quarter, or by 0.04 × 10²¹ V/m² where it is small.", "The remaining notes are on the crystal's structure and ground state.", "DFT often gives a metal weak moments that the real one lacks, so this one's may not be real."]}, "run_times": {"this_property": ["r²SCAN single point with electric field gradients, 3 runs (23 atoms, 6×6×6 k-mesh, spin-polarised): 5.4 to 8.3 min each on 4 vCPUs (Intel Xeon), summing to 20 min.", "r²SCAN search for the lowest filling of the orbitals with electric field gradients (23 atoms, 6×6×6 k-mesh, spin-polarised): 24 min on 4 vCPUs (Intel Xeon).", "r²SCAN single point with electric field gradients on a coarser k-mesh as a check (23 atoms, 5×5×5 k-mesh, spin-polarised): 3.8 min on 4 vCPUs (Intel Xeon).", "Together these used 3.2 vCPU-hours."]}}